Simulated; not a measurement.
{"formula": "Ba2Mg2P3", "space_group": "C2/m", "property": "spin–orbit splittings at the band edges", "method": {"name": "r²SCAN with spin–orbit coupling", "program": "dft", "known_error": "In our tests on 11 semiconductors with no atom heavier than tellurium, r²SCAN's split-off energies were typically 5% under the measured ones (in Carrier and Wei, arXiv:cond-mat/0403409), while its gaps are usually too narrow, and its spin splittings have had only one test against measurement (Sakano et al., arXiv:1205.3005)."}, "notes": ["The bands, and so the gap, were made self-consistent with spin–orbit coupling, with no atom moved.", "The crystal has an inversion, which with time reversal keeps every level twofold, so no band's spins are split.", "Coordinates of k are in the reciprocal axes of the conventional cell."], "caution": "The crystal's structure or ground state is in some doubt; see the notes after the results.", "values": {"r²SCAN_gap_without_the_coupling_eV": 0.59, "r²SCAN_gap_with_the_coupling_eV": 0.59, "valence_top_at": "zone-boundary point k = (1, 0, 0)", "conduction_bottom_at": "near k = (0.75, 0, −0.17)", "valence_spin_splitting_meV": 0, "valence_spin_splitting_coefficient_α_eV_Å": 0, "conduction_spin_splitting_meV": 0, "conduction_spin_splitting_coefficient_α_eV_Å": 0}, "structure": {"cell": {"a": 16.859, "b": 4.404, "c": 12.361, "beta": 126.41}, "sites": [["Ba", "4i", 0.1146, 0, 0.4621], ["Ba", "4i", 0.2272, 0, 0.8285], ["Mg", "4i", 0.0859, 0, 0.1501], ["Mg", "4i", 0.4644, 0, 0.1821], ["P", "4i", 0.1073, 0, 0.9564], ["P", "4i", 0.3529, 0, 0.7095], ["P", "4i", 0.4385, 0, 0.3881]], "relaxed_in": "r²SCAN+rVV10", "starting_structure": "a calculated one from the Alexandria database"}, "ground_state": {"method": "r²SCAN+rVV10", "program": "dft", "energy_above_hull_meV_per_atom": 11, "magnetic_order": "none"}, "notes_on_the_results": {"notes": ["Without the coupling, neither edge is a threefold level that lies clear of the other bands, so no split-off energy is given.", "The remaining notes are on the crystal's structure and ground state.", "At its size, the gap in r²SCAN+rVV10 is typically 20 to 40% too narrow, by our tests, and can be under half the real one."]}, "run_times": {"this_property": ["r²SCAN single point (14 atoms, 30 k-points): 8 s on 4 vCPUs (AMD EPYC).", "r²SCAN single point (14 atoms, 120 k-points): 7 s on 16 vCPUs (AMD EPYC).", "r²SCAN single point with band energies, 2 runs (14 atoms, 81 k-points): 8 s (bands at 34 k-points) and 13 s (bands at 139 k-points) on 16 vCPUs (AMD EPYC).", "r²SCAN+SOC single point with band energies (14 atoms, 48 k-points, with a search for the band edges over many further k-points): 23 s on 16 vCPUs (AMD EPYC).", "Together these used 14 vCPU-minutes."]}}